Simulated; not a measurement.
{"subject": "Diffusion of one Pd adatom on Pt(111)", "series": ["Adatoms on Pt(111), in which the adatom changes", "Pd adatoms on metals' close-packed faces, in which the substrate's metal changes"], "substrate": "The cell has Pt₆₄ and one adatom, in 11.10 × 11.10 Å at 60°, and is 22.3 Å high. It was cut from the fcc crystal (a = 3.926 Å in r²SCAN+rVV10), with close-packed rows along x, and its lowest 32 atoms are held. The clean slab was relaxed in each semilocal method, also from one random shake, which found nothing lower by over 0.02 eV. No other reconstruction was tried, whatever the real face does.", "method": {"r²SCAN+rVV10": "Plane-wave PAW in the DFT code, with a cutoff of 570 eV (the middle of a smooth one), 3 × 3 k-points centred on Γ, Gaussian smearing of 0.15 eV extrapolated to zero, and a dipole correction. Sites and saddles were run without spin, unless a test of each found a lower magnetic state. Each site and saddle is converged to 0.03 eV/Å on DFT's own forces, and each saddle's DFT curvature along its path is negative or nearly zero, unless a doubt says otherwise. Forces had an SCF tolerance of 1e-6 eV an atom, which is looser than the default. Each energy had the default, and the program's search for lower electronic states.", "PBEsol": "Converged in the same way at its own lattice constant (-0.2%), with a cutoff of 420 eV. Its points began at r²SCAN+rVV10's, and it had no search of its own for other sites or paths.", "RPBE": "Converged in the same way at its own lattice constant (+1.7%), with a cutoff of 420 eV. Its points began at r²SCAN+rVV10's, and it had no search of its own for other sites or paths.", "search": "The learned potential PET-MAD-S v1.6.0 and then PET-OMAD-S v1.0.0, corrected to this case's 10 r²SCAN+rVV10 points, proposed the structures. From 6 unlike places it found 2 sites and traced 2 paths between sites, and 4 exchanges with one surface atom, of which DFT followed the lowest if it came within about 0.6 eV of the hops. Every energy here is DFT's, but which sites a saddle joins, and the stability of each point in other directions, rest on that corrected potential. An exchange that DFT didn't follow can still end far below the adatom's lowest site.", "left_out": "The energies have no zero-point or thermal part, and no spin–orbit coupling. The cell is neutral, and the surface has no defects but those named."}, "known_errors": ["Against 87 measured barriers on flat faces, mostly of metals, r²SCAN+rVV10's median error is 26% (0.08 eV), more often too high than too low, which misses our mark of 20%. Between cases that share an adatom or a substrate and differ by over 0.1 eV, it has the right order in 169 of 186 pairs, with a mean error of 47% of the mean difference. The measurements have errors too, and those of different laboratories sometimes differ severalfold. On the 67 that all three have, the median errors are 25% in r²SCAN+rVV10, 26% in PBEsol and 19% in RPBE.", "Against 26 measured adsorption energies of metal atoms, nearly all on metals, r²SCAN+rVV10's median error is 26% (0.53 eV; always guessing the measured median gives 15%), and it binds too strongly in 21. That misses our mark of 10%.", "A harder search from other starts, begun on another potential, was made for 24 random cases of this sort. It changed none of 31 barriers by over 0.03 eV, and 2 more had a value in only one of the searches. Rearranged structures are only met by chance, and it met one over 0.1 eV below the usual search's lowest in 1 of those cases. In one its lowest site was 1.6 eV (20%) higher.", "In 15 random cases on flat metals, two more layers with a finer k-mesh and more vacuum changed barriers by a mean of 0.01 eV (2% of their mean size) and at most 0.03 eV, and adsorption energies by a mean of 0.04 eV (1% or less of their mean size) and at most 0.14 eV. In 1 case the larger cell gave no barrier. In one more the two cells' lowest sites were unlike structures, 2.8 eV apart.", "In 11 random cases on flat metals, a wider cell changed barriers by a mean of 0.01 eV (3% of their mean size) and at most 0.07 eV, and adsorption energies by a mean of 0.04 eV (1% of their mean size) and at most 0.11 eV. In one more the two cells' lowest sites were unlike structures, 1.1 eV apart."], "meanings": "An adsorption energy is from the clean slab and the free atom, and is negative where the atom binds. A barrier for hopping is the highest saddle on the lowest route that was found from the adatom's lowest site to a copy of it, less that site's energy. A structure counts as rearranged, and not as a site, if an atom of the slab has left its place, or if the adatom lies over 2 Å below where it would touch the slab from above (by covalent radii).", "doubts": ["Some of these results are doubtful; see the notes after them."], "energies_eV": {"barrier for hopping, in the easiest direction": {"r²SCAN+rVV10": 0.255, "PBEsol": 0.242, "RPBE": 0.21}, "adsorption energy": {"r²SCAN+rVV10": -3.777, "PBEsol": -3.669, "RPBE": -2.677}}, "agreement_between_methods": ["The barrier for hopping spans 0.045 eV among these 3 methods, or 19% of their mean size.", "The adsorption energy spans 1.100 eV among these 3 methods, or 33% of their mean size.", "They agree on the sign of each energy that more than one of them gives."], "rates_per_second": {"about": "At 25, 100, 250 and 400 °C, for crossing one copy of that saddle from the site that its barrier counts from, by transition-state theory with no tunnelling or recrossing. Every method takes r²SCAN+rVV10's prefactors, which treat the adatom alone, on a held slab, as a quantum harmonic oscillator. The prefactors haven't been checked against measurements, and an error of 0.1 eV in a barrier changes a rate 49-fold at 25 °C and 5.6-fold at 400 °C.", "hopping, in the easiest direction": {"prefactor": "2.4e12, 2.4e12, 2.4e12, 2.4e12 (from vibrations of 2.8, 2.8 and 5.2 THz at the site, and 3.4 and 5.1 THz across the saddle)", "r²SCAN+rVV10": "1.2e8, 8.7e8, 8.4e9, 3.0e10", "PBEsol": "2.0e8, 1.3e9, 1.1e10, 3.7e10", "RPBE": "6.8e8, 3.5e9, 2.3e10, 6.4e10", "fastest_over_slowest": "5.8, 4.1, 2.7, 2.2"}}, "routes_in_r²SCAN+rVV10": {"barrier for hopping, in the easiest direction": "Routes of this height span the whole plane. On the corrected potential one of them has 2 moves, of 1.6 and 1.6 Å, and advances by (1.4, 2.4) Å."}, "sites_and_saddles_in_r²SCAN+rVV10": {"lowest site": {"place": "an fcc hollow (above no atom of the second layer)", "nearest_neighbours_A": "3 Pt at 2.57", "height_over_the_clean_slab's_outermost_atom_A": 1.93, "most_displaced_atom_of_the_slab": "Pt, by 0.09 Å", "adatom's_Bader_charge_e": 0.15, "adatom's_Hirshfeld_moment_muB": 0.0, "change_in_the_work_function_eV": -0.55, "atoms_around_the_adatom_A": "Pd 0.00 0.00 0.00; Pt 0.00 1.70 -1.93; Pt 1.47 -0.85 -1.94; Pt -1.47 -0.85 -1.93; Pt 2.78 1.60 -1.93; Pt 0.00 -3.21 -1.93; Pt -2.78 1.60 -1.93"}, "saddle of the hop": {"energy_over_the_lowest_site_eV": 0.255, "place": "a bridge", "nearest_neighbours_A": "2 Pt at 2.52, 1 Pt at 2.93", "height_over_the_clean_slab's_outermost_atom_A": 1.96, "most_displaced_atom_of_the_slab": "Pt, by 0.14 Å", "adatom's_Bader_charge_e": 0.16, "adatom's_Hirshfeld_moment_muB": 0.0, "change_in_the_work_function_eV": -0.53, "adatom's_rough_share_of_the_motion_along_the_path": 0.95, "atoms_around_the_adatom_A": "Pd 0.00 0.00 0.00; Pt 0.85 1.26 -2.01; Pt -0.67 -1.37 -2.01; Pt -1.94 1.12 -1.89; Pt 2.15 -1.24 -1.91; Pt -0.60 3.58 -1.95; Pt -3.40 -1.27 -1.95"}, "other site 1": {"energy_over_the_lowest_site_eV": 0.175, "place": "an hcp hollow (above an atom of the second layer)", "nearest_neighbours_A": "2 Pt at 2.59, 1 Pt at 2.60", "height_over_the_clean_slab's_outermost_atom_A": 1.99, "most_displaced_atom_of_the_slab": "Pt, by 0.06 Å", "adatom's_Bader_charge_e": 0.17, "adatom's_Hirshfeld_moment_muB": 0.0, "change_in_the_work_function_eV": -0.56, "atoms_around_the_adatom_A": "Pd 0.00 0.00 0.00; Pt 0.00 -1.66 -1.99; Pt 1.44 0.83 -1.99; Pt -1.44 0.83 -1.99; Pt 2.78 -1.61 -1.99; Pt -2.78 -1.61 -1.99; Pt 0.00 3.22 -1.99"}}, "clean_surface": {"work_function_eV": {"r²SCAN+rVV10": 5.83, "PBEsol": 5.81, "RPBE": 5.55}, "top_layer's_d_band_centre_from_the_Fermi_level_eV": {"r²SCAN+rVV10": {"Pt": -2.36}}}, "free_atom": {"moment_muB": {"r²SCAN+rVV10": 0.0, "PBEsol": 0.0, "RPBE": 0.0}}, "notes_on_the_results": {"doubts": ["For the lowest site, saddle of the hop, other site 1 and clean slab, the program warned in r²SCAN+rVV10 that it couldn't rule out a lower magnetic state."]}, "run_times": ["r²SCAN+rVV10 relaxation of a bulk metal in the DFT code (1 atoms): 10 s on 8 vCPUs (AMD EPYC).", "r²SCAN+rVV10 relaxation of a clean slab (64 atoms): 1,161 s on 16 vCPUs (AMD EPYC).", "search for sites and paths on the learned potential PET-MAD-S v1.6.0 (65 atoms): 132 s on 8 vCPUs (Intel Xeon).", "r²SCAN+rVV10 single points that steer the search in the DFT code, 3 runs (65 atoms): 18 to 22 s each on one H100.", "search for sites and paths on the learned potential PET-OMAD-S v1.0.0, corrected to the DFT points so far, 2 runs (65 atoms): 68 to 116 s each on 8 vCPUs (Intel Xeon).", "r²SCAN+rVV10 points that settle a minimum, and its search for lower states, in the DFT code, 2 runs (65 atoms): 84 to 86 s each on one H100.", "r²SCAN+rVV10 points that settle a saddle, and its search for lower states, in the DFT code (65 atoms): 81 s on one H100.", "r²SCAN+rVV10 single point of a clean slab, with the search for lower states, in the DFT code (64 atoms): 1,027 s on 16 vCPUs (AMD EPYC).", "r²SCAN+rVV10 states of a free atom in the DFT code (1 atoms): 141 s on 8 vCPUs (AMD EPYC).", "r²SCAN+rVV10 single points for the adatom's vibrations in the DFT code, 2 runs (65 atoms): 27 to 28 s each on one H100.", "PBEsol relaxation of a bulk metal in the DFT code (1 atoms): 7 s on 8 vCPUs (AMD EPYC).", "PBEsol relaxation of a clean slab, 2 runs (64 atoms): 21 to 217 s each on 16 vCPUs (AMD EPYC).", "PBEsol single point of a clean slab, with the search for lower states, in the DFT code (64 atoms): 193 s on 16 vCPUs (AMD EPYC).", "PBEsol states of a free atom in the DFT code (1 atoms): 14 s on 8 vCPUs (AMD EPYC).", "PBEsol points that settle a minimum, and its search for lower states, in the DFT code, 2 runs (65 atoms): 25 to 27 s each on one H100.", "PBEsol points that settle a saddle, and its search for lower states, in the DFT code (65 atoms): 34 s on one H100.", "RPBE relaxation of a bulk metal in the DFT code (1 atoms): 8 s on 8 vCPUs (AMD EPYC).", "RPBE relaxation of a clean slab, 2 runs (64 atoms): 15 to 217 s each on 16 vCPUs (AMD EPYC).", "RPBE single point of a clean slab, with the search for lower states, in the DFT code (64 atoms): 237 s on 16 vCPUs (AMD EPYC).", "RPBE states of a free atom in the DFT code (1 atoms): 18 s on 8 vCPUs (AMD EPYC).", "RPBE points that settle a minimum, and its search for lower states, in the DFT code, 2 runs (65 atoms): 33 to 34 s each on one H100.", "RPBE points that settle a saddle, and its search for lower states, in the DFT code (65 atoms): 30 s on one H100."]}